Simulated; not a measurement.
{"formula": "YZr4Ir5", "space_group": "P4/mmm", "property": "electric field gradients and quadrupole couplings", "method": {"name": "r²SCAN", "program": "dft", "known_error": "These runs use's own PAW data, which differ from the ground state's."}, "notes": ["The gradients are for atoms at rest. Vzz is the tensor's principal value of largest size. A coupling is the size of eQVzz/h, for the isotope's tabulated quadrupole moment Q (Stone, IAEA, INDC(NDS)-0833, 2021). A site's number counts its element's sites in the structure's order.", "Spin–orbit coupling is left out, which can move the gradients at and beside Ir. In our tests it moved some heavy elements' by next to nothing, and Bi's in Bi₂Se₃ by over half."], "caution": "Some of these results are doubtful; see the notes after them.", "values": {"sites": {"Y": {"Vzz_1e21_V_per_m2": -6.31, "asymmetry": 0.0}, "Zr1": {"Vzz_1e21_V_per_m2": 1.21, "asymmetry": 0.0, "isotope": "91Zr", "quadrupole_coupling_size_MHz": 5.15, "highest_NQR_line_MHz": 1.55}, "Zr2": {"Vzz_1e21_V_per_m2": 0.97, "asymmetry": 0.0, "isotope": "91Zr", "quadrupole_coupling_size_MHz": 4.15, "highest_NQR_line_MHz": 1.24}, "Ir1": {"Vzz_1e21_V_per_m2": -3.32, "asymmetry": 0.0, "Vzz_axis": "along c", "isotope": "191Ir", "quadrupole_coupling_size_MHz": 65.5, "highest_NQR_line_MHz": 32.7}, "Ir2": {"Vzz_1e21_V_per_m2": -10.9, "asymmetry": 0.0, "Vzz_axis": "along c", "isotope": "191Ir", "quadrupole_coupling_size_MHz": 215, "highest_NQR_line_MHz": 107}, "Ir3": {"Vzz_1e21_V_per_m2": -4.5, "asymmetry": 0.0, "Vzz_axis": "along c", "isotope": "191Ir", "quadrupole_coupling_size_MHz": 88.8, "highest_NQR_line_MHz": 44.4}}}, "structure": {"cell": {"a": 3.289, "c": 17.019}, "sites": [["Y", "1a", 0, 0, 0], ["Zr", "2g", 0, 0, 0.2085], ["Zr", "2g", 0, 0, 0.4038], ["Ir", "1d", 0.5, 0.5, 0.5], ["Ir", "2h", 0.5, 0.5, 0.1207], ["Ir", "2h", 0.5, 0.5, 0.3095]], "relaxed_in": "r²SCAN", "starting_structure": "a guess, made by putting other elements into a known structure and scaling its cell"}, "ground_state": {"method": "r²SCAN", "program": "dft", "energy_above_hull_meV_per_atom": 81, "magnetic_order": "none"}, "notes_on_the_results": {"notes": ["At Ir3, a coarser mesh of k-points changes the gradient by 6%.", "By Löwdin's projections in the DFT code, Ir1's d orbitals hold 8.04 electrons, and dxy + dx²−y² − (dxz + dyz)/2 − dz² is +0.03, with z along the axis of Vzz; Ir2's d orbitals hold 8.08 electrons, and dxy + dx²−y² − (dxz + dyz)/2 − dz² is −0.13, with z along the axis of Vzz; Ir3's d orbitals hold 8.05 electrons, and dxy + dx²−y² − (dxz + dyz)/2 − dz² is +0.03, with z along the axis of Vzz. These counts move charge from anions to cations, so they compare only between sites with like neighbours, and to about 0.03 electron. A positive imbalance makes Vzz more positive, but uneven p orbitals, which aren't counted, often outweigh it.", "The gradient at Ir1, Ir2 and Ir3 is less sure than the known error says.", "At Y, Zr1 and Zr2, a coarser mesh of k-points may change the gradient by up to a quarter, or by 0.04 × 10²¹ V/m² where it is small."]}, "run_times": {"this_property": ["r²SCAN single point with electric field gradients (10 atoms, 2,166 k-points): 2.6 min on 4 vCPUs (Intel Xeon).", "r²SCAN single point with electric field gradients on a coarser k-mesh as a check (10 atoms, 1,024 k-points): 43 s on 4 vCPUs (Intel Xeon).", "r²SCAN single point (10 atoms, 484 k-points): 26 s on 4 vCPUs (AMD EPYC).", "Together these used 15 vCPU-minutes."]}}